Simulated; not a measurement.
{"formula": "Sr2NbMoO6", "space_group": "C2/m", "property": "altermagnetism and spin splitting", "method": {"name": "r²SCAN+U (U = 2.7 eV on Mo)", "program": "dft", "known_error": "Its classing of a given order agreed with a second analysis for all 137 antiferromagnets in our tests, so it is as sure as the calculated order and structure."}, "notes": ["These values belong to the calculated collinear order, which may well not be the real one, and another order would have others.", "The remaining notes are on the crystal's structure and ground state.", "A non-collinear magnetic order, of which none was calculated, may be lower.", "The gap in r²SCAN+U may be too narrow, but a U on Mo or W can also open a gap in a crystal that is really a metal.", "r²SCAN+U can choose the wrong magnetic order, or give one to a crystal that really has none."], "caution": "The crystal's structure or ground state is in some doubt; see the notes after the results.", "structure": {"cell": {"a": 9.859, "b": 5.691, "c": 5.743, "beta": 125.45}, "sites": [["Sr", "4i", 0.25, 0, 0.7558], ["Nb", "2a", 0, 0, 0], ["Mo", "2d", 0, 0.5, 0.5], ["O", "4i", 0.2423, 0, 0.3087], ["O", "8j", 0.0356, 0.2443, 0.7937]], "relaxed_in": "r²SCAN+U (U = 2.7 eV on Mo)", "starting_structure": "a calculated one, made by putting other elements into a structure from the Materials Project or the Crystallography Open Database and relaxing it with the learned potential PET-OMat"}, "values": {"is_altermagnet": false, "largest_spin_moment_within_a_sphere_μB": 1.63}, "ground_state": {"method": "r²SCAN+U", "program": "dft", "energy_above_hull_meV_per_atom": 0, "magnetic_order": "antiferromagnetic"}, "notes_on_the_results": {"notes": ["In the calculated order, spins are opposed in 3/5 of the Mo–Mo pairs at 5.70 Å and in all at 5.74 Å. The real crystal's pattern can be another.", "It isn't an altermagnet, since a translation takes one spin's atoms to the other's, which makes the two spins' bands the same at every k-point. None of the orders that were searched is one.", "The remaining notes are on the crystal's structure and ground state.", "The lowest calculated mixture of competing phases rests on the fitted energy of Mo, with which that metal's compounds are usually off by 0.1 eV for each of its atoms, and seldom by over 0.3. Alloys and other metal-rich compounds of Mo are left out in r²SCAN+U, and one of them might lower the mixture.", "In its magnetic order, a distortion shifts atoms by up to 0.04 Å, which is averaged out in the structure that is given."]}}